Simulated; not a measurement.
{"formula": "Rb4MgBr6", "space_group": "R-3c", "property": "spin–orbit splittings at the band edges", "method": {"name": "r²SCAN with spin–orbit coupling", "program": "dft", "known_error": "In our tests on 11 semiconductors with no atom heavier than tellurium, r²SCAN's split-off energies were typically 5% under the measured ones (in Carrier and Wei, arXiv:cond-mat/0403409), while its gaps are usually too narrow, and its spin splittings have had only one test against measurement (Sakano et al., arXiv:1205.3005)."}, "notes": ["The bands, and so the gap, were made self-consistent with spin–orbit coupling, with no atom moved.", "The crystal has an inversion, which with time reversal keeps every level twofold, so no band's spins are split.", "The remaining notes are on the crystal's structure and ground state.", "The gap of a halide in r²SCAN+rVV10 is typically 25 to 35% too narrow, by our tests."], "values": {"r²SCAN_gap_without_the_coupling_eV": 4.77, "r²SCAN_gap_with_the_coupling_eV": 4.64, "valence_top_at": "Γ", "conduction_bottom_at": "Γ", "valence_spin_splitting_meV": 0, "valence_spin_splitting_coefficient_α_eV_Å": 0, "conduction_spin_splitting_meV": 0, "conduction_spin_splitting_coefficient_α_eV_Å": 0}, "structure": {"cell": {"a": 12.833, "c": 16.159}, "sites": [["Rb", "6a", 0, 0, 0.25], ["Rb", "18e", 0.3724, 0, 0.25], ["Mg", "6b", 0, 0, 0], ["Br", "36f", 0.0273, 0.1852, 0.4031]], "relaxed_in": "r²SCAN+rVV10", "starting_structure": "a calculated one from the Alexandria database"}, "ground_state": {"method": "r²SCAN+rVV10", "program": "dft", "energy_above_hull_meV_per_atom": 0, "magnetic_order": "none"}, "notes_on_the_results": {"notes": ["Without the coupling, neither edge is a threefold level that lies clear of the other bands, so no split-off energy is given."]}, "run_times": {"this_property": ["r²SCAN single point, 2 runs (22 atoms): 10 s (3×3×3 k-mesh) and 14 s (54 k-points) on 4 vCPUs (Intel Xeon).", "r²SCAN single point with band energies, 2 runs (22 atoms, 3×3×3 k-mesh): 8 s (bands at 16 k-points) and 12 s (bands at 25 k-points) on 16 vCPUs (Intel Xeon).", "r²SCAN+SOC single point with band energies (22 atoms, 3×3×3 k-mesh, with a search for the band edges over many further k-points): 25 s on 16 vCPUs (Intel Xeon).", "Together these used 14 vCPU-minutes."]}}